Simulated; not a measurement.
{"material": "amorphous Al₂O₃ on SiGe", "family": "amorphous insulators on silicon, germanium and other cubic channels", "design": {"channel": "SiGe", "host": "Al", "guest": "Al", "share": 0.5, "nitrogen": 0}, "what": "one periodic stack of amorphous Al₂O₃ and SiGe(001), with two interfaces", "formula": "Al58Ge44O103Si44", "method": "A stack is periodic, with two abrupt interfaces on SiGe(001), and has no native oxide, interlayer, hydrogen or fixed charge. The insulator has just enough extra anions to take the electrons of the faces' cut bonds. The channel is an unstrained, ordered cell of eight atoms, and not a random alloy. The insulator was melted and quenched between the faces by the learned potential PET-MAD, with every mass set to 25 u, under restraints that keep the channel whole, its back bonds free of anions, the anions apart and the film unpolarised. Then r²SCAN relaxed it for up to about eight steps at one k-point, with the channel's inner planes held, and lined up the two sides by the potentials at their atoms. The insulator's edges are medians over 6 cells of the glass alone, which PET-MAD quenched and r²SCAN relaxed. They are from PBE0 with 1/ε∞ of exact exchange, in one snapshot of PET-MAD's zero-point and 300 K vibrations. The channel's edges are HSE06's at r²SCAN's lattice, with the valence edge raised as spin–orbit coupling raises r²SCAN's. The code is our DFT code, but for the channel's lattice and spin–orbit shift and the glass's ε∞, which are VASP's.", "check_against_measurements": {"summary": "This method failed its check, against internal photoemission from one group on 12 channels and photoemission from seven groups on silicon. Between channels, a change in the insulator's conduction edge over the channel's valence edge was 0.68 eV off (root mean square), where 0.5 was allowed and predicting no change gives 0.70. A change of insulator was 0.69 eV off for electrons, against 0.64, and 0.87 for holes, against 0.92. Without silica, both were about twice as far off as predicting no change. Against internal photoemission, the conduction edges of insulators other than silica lay 0.5 eV too low on silicon, on average, and 0.5 eV too high on germanium. Barriers for holes were 0.7 eV too high on average, and Al₂O₃'s and HfO₂'s on silicon 0.9 to 2.3 eV too high. Nine of the alloy channels weren't compared, SiGe among them. The channel's gap, which the barrier for electrons subtracts, is unchecked, as are the density, the permittivity and the bonds.", "properties": {}}, "caveats": ["The potential feels no long-range field, and it sets where the ions near the interface end up, and so the interface's dipole. Melting eight pairs again in r²SCAN moved their mean barriers by up to 0.7 eV, and the standard errors leave that out.", "A stack has a gap if r²SCAN gives it over 0.3 eV at its one k-point. The others are averaged in, and the mean is unsound if they are the majority.", "By our own rule, a cell is partly crystallised if its cations' strongest Bragg peak is over half a perfect crystal's. Glassy ones have 0.15 to 0.4 of it, and some lie between.", "The hybrid's gaps of these glasses can miss those of real films by about 2 eV either way. Silica's is 9.9 eV against a measured 8.9 (Afanas'ev and Stesmans, 2000)."], "this_stack": {"electron_barrier_ev": 2.757, "hole_barrier_ev": 3.613, "r2scan_gap_at_one_k_point_ev": 1.09}, "mean_of_all_stacks": {"electron_barrier_ev": 2.337, "hole_barrier_ev": 4.032, "percent_with_a_gap": 90.0}, "partly_crystallised": false, "strongest_bragg_peak_of_the_cations": 0.204, "mean_atom_of_the_channel_faces": {"bonds_to_insulator_anions": 2.0, "bonds_to_insulator_cations": 0.0, "bonds_along_the_face": 0.0, "share_with_under_four_bonds": 0.0}, "largest_force_left_ev_angstrom": 0.095, "quench_ps": 13.8, "structure_from_learned_potential": {"lattice_angstrom": [[11.106, 0.0, 0.0], [0.0, 11.106, 0.0], [0.0, 0.0, 30.635]], "sites_fractional": [["Si", 0.0304, 0.0222, 0.4566], ["Ge", 0.2369, 0.2341, 0.4527], ["Si", 0.9871, 0.4838, 0.4557], ["Ge", 0.2776, 0.7686, 0.454], ["Si", 0.4809, 0.9894, 0.4619], ["Ge", 0.7737, 0.2837, 0.4527], ["Si", 0.5305, 0.5154, 0.4485], ["Ge", 0.7263, 0.729, 0.4479], ["Si", 0.1174, 0.3754, 0.4089], ["Ge", 0.3886, 0.1265, 0.4106], ["Si", 0.1244, 0.8763, 0.4114], ["Ge", 0.3874, 0.6271, 0.4074], ["Si", 0.6343, 0.3832, 0.4035], ["Ge", 0.8884, 0.1298, 0.4114], ["Si", 0.6145, 0.8825, 0.4108], ["Ge", 0.8832, 0.6215, 0.4083], ["Si", 0.0042, 0.2497, 0.3623], ["Ge", 0.2503, 0.0024, 0.3648], ["Si", 0.0053, 0.7517, 0.3645], ["Ge", 0.2482, 0.5021, 0.3648], ["Si", 0.5076, 0.2523, 0.3633], ["Ge", 0.7496, 0.0043, 0.3663], ["Si", 0.5041, 0.7558, 0.3622], ["Ge", 0.7554, 0.5068, 0.36], ["Si", 0.1223, 0.125, 0.3172], ["Ge", 0.3778, 0.375, 0.3172], ["Si", 0.1223, 0.625, 0.3172], ["Ge", 0.3778, 0.875, 0.3172], ["Si", 0.6223, 0.125, 0.3172], ["Ge", 0.8778, 0.375, 0.3172], ["Si", 0.6223, 0.625, 0.3172], ["Ge", 0.8778, 0.875, 0.3172], ["Si", 0.0027, 0.0, 0.2719], ["Ge", 0.2472, 0.25, 0.2719], ["Si", 0.0027, 0.5, 0.2719], ["Ge", 0.2472, 0.75, 0.2719], ["Si", 0.5027, 0.0, 0.2719], ["Ge", 0.7472, 0.25, 0.2719], ["Si", 0.5027, 0.5, 0.2719], ["Ge", 0.7472, 0.75, 0.2719], ["Si", 0.1223, 0.375, 0.2266], ["Ge", 0.3778, 0.125, 0.2266], ["Si", 0.1223, 0.875, 0.2266], ["Ge", 0.3778, 0.625, 0.2266], ["Si", 0.6223, 0.375, 0.2266], ["Ge", 0.8778, 0.125, 0.2266], ["Si", 0.6223, 0.875, 0.2266], ["Ge", 0.8778, 0.625, 0.2266], ["Si", 0.0027, 0.25, 0.1813], ["Ge", 0.2472, 0.0, 0.1813], ["Si", 0.0027, 0.75, 0.1813], ["Ge", 0.2472, 0.5, 0.1813], ["Si", 0.5027, 0.25, 0.1813], ["Ge", 0.7472, 0.0, 0.1813], ["Si", 0.5027, 0.75, 0.1813], ["Ge", 0.7472, 0.5, 0.1813], ["Si", 0.1223, 0.125, 0.136], ["Ge", 0.3778, 0.375, 0.136], ["Si", 0.1223, 0.625, 0.136], ["Ge", 0.3778, 0.875, 0.136], ["Si", 0.6223, 0.125, 0.136], ["Ge", 0.8778, 0.375, 0.136], ["Si", 0.6223, 0.625, 0.136], ["Ge", 0.8778, 0.875, 0.136], ["Si", 0.0004, 0.0018, 0.0878], ["Ge", 0.2469, 0.2471, 0.0904], ["Si", 0.0027, 0.501, 0.0938], ["Ge", 0.2449, 0.7518, 0.0906], ["Si", 0.4984, 0.0064, 0.0916], ["Ge", 0.7473, 0.251, 0.0893], ["Si", 0.5025, 0.5045, 0.0897], ["Ge", 0.7403, 0.7567, 0.0899], ["Si", 0.1181, 0.3748, 0.0493], ["Ge", 0.3785, 0.1287, 0.0442], ["Si", 0.1216, 0.8735, 0.043], ["Ge", 0.3826, 0.6361, 0.045], ["Si", 0.6222, 0.3809, 0.0444], ["Ge", 0.8779, 0.1312, 0.0411], ["Si", 0.6158, 0.8897, 0.045], ["Ge", 0.8748, 0.6228, 0.0514], ["Si", 0.9854, 0.2817, 0.0007], ["Ge", 0.2704, 0.9823, 0.9981], ["Si", 0.0114, 0.7196, 0.0067], ["Ge", 0.2341, 0.5127, 0.006], ["Si", 0.5049, 0.2541, 0.0009], ["Ge", 0.7144, 0.0384, 0.9965], ["Si", 0.4827, 0.7835, 0.0002], ["Ge", 0.7764, 0.4873, 0.0006], ["O", 0.9558, 0.1397, 0.6571], ["Al", 0.6412, 0.0902, 0.9024], ["O", 0.6241, 0.1608, 0.5876], ["O", 0.5604, 0.4578, 0.7896], ["O", 0.6961, 0.2271, 0.498], ["O", 0.212, 0.3026, 0.6822], ["Al", 0.5584, 0.2916, 0.7775], ["O", 0.2099, 0.685, 0.5849], ["Al", 0.6604, 0.4132, 0.6869], ["O", 0.5156, 0.8465, 0.7298], ["O", 0.5817, 0.9267, 0.5905], ["Al", 0.6198, 0.6262, 0.9248], ["Al", 0.8589, 0.7216, 0.7709], ["Al", 0.8656, 0.6708, 0.9171], ["O", 0.3295, 0.346, 0.8802], ["Al", 0.8915, 0.059, 0.8879], ["Al", 0.93, 0.4974, 0.7245], ["Al", 0.1067, 0.6665, 0.7459], ["Al", 0.864, 0.2767, 0.6608], ["Al", 0.2923, 0.1905, 0.6281], ["O", 0.5001, 0.322, 0.5589], ["O", 0.7291, 0.6331, 0.7891], ["Al", 0.9071, 0.7653, 0.607], ["O", 0.5522, 0.3273, 0.7202], ["O", 0.2467, 0.7124, 0.5073], ["O", 0.7771, 0.7783, 0.5734], ["O", 0.8525, 0.0155, 0.7343], ["Al", 0.0294, 0.7792, 0.8307], ["O", 0.1601, 0.7304, 0.7963], ["Al", 0.3049, 0.147, 0.7868], ["Al", 0.9628, 0.5082, 0.8506], ["O", 0.7817, 0.5224, 0.6948], ["Al", 0.3959, 0.4303, 0.9241], ["Al", 0.7986, 0.2799, 0.8443], ["O", 0.9518, 0.3622, 0.6193], ["O", 0.4253, 0.3369, 0.9693], ["O", 0.3203, 0.5091, 0.8076], ["Al", 0.3732, 0.7709, 0.7173], ["O", 0.5485, 0.6075, 0.7214], ["O", 0.3575, 0.8313, 0.8501], ["O", 0.7932, 0.8131, 0.4886], ["O", 0.0034, 0.8163, 0.565], ["O", 0.862, 0.4266, 0.7693], ["O", 0.1982, 0.094, 0.6591], ["O", 0.8229, 0.9529, 0.8563], ["O", 0.0379, 0.1472, 0.8768], ["Al", 0.2263, 0.6894, 0.648], ["O", 0.1957, 0.2671, 0.5913], ["Al", 0.5626, 0.3079, 0.6162], ["O", 0.1568, 0.0247, 0.7879], ["O", 0.1378, 0.8844, 0.8636], ["Al", 0.5828, 0.1973, 0.5338], ["O", 0.2577, 0.5033, 0.9465], ["O", 0.78, 0.176, 0.8867], ["O", 0.1288, 0.0158, 0.564], ["O", 0.1023, 0.5058, 0.7426], ["Al", 0.9013, 0.9851, 0.6787], ["O", 0.3932, 0.9885, 0.7916], ["O", 0.9835, 0.0005, 0.9325], ["O", 0.7549, 0.7714, 0.728], ["O", 0.506, 0.0532, 0.5126], ["O", 0.9597, 0.982, 0.5017], ["O", 0.7855, 0.2397, 0.7159], ["Al", 0.1659, 0.5797, 0.5362], ["O", 0.0508, 0.9493, 0.7048], ["O", 0.3336, 0.8653, 0.564], ["O", 0.9134, 0.6257, 0.6325], ["O", 0.6548, 0.7023, 0.6451], ["Al", 0.0088, 0.0007, 0.758], ["O", 0.1487, 0.5421, 0.6551], ["Al", 0.4518, 0.0018, 0.7347], ["Al", 0.3857, 0.3914, 0.5272], ["O", 0.9523, 0.7742, 0.8829], ["Al", 0.5274, 0.6151, 0.6629], ["Al", 0.1016, 0.1119, 0.9288], ["O", 0.511, 0.5258, 0.9104], ["O", 0.2265, 0.0309, 0.9456], ["O", 0.0728, 0.486, 0.5699], ["O", 0.1002, 0.6076, 0.9883], ["O", 0.0318, 0.1682, 0.7419], ["O", 0.6053, 0.1579, 0.9833], ["Al", 0.1971, 0.4514, 0.7013], ["Al", 0.2457, 0.962, 0.8289], ["O", 0.2812, 0.2667, 0.51], ["O", 0.5066, 0.6894, 0.5697], ["O", 0.4608, 0.4215, 0.479], ["O", 0.3897, 0.6891, 0.7712], ["Al", 0.0657, 0.2422, 0.8317], ["O", 0.9354, 0.7632, 0.9629], ["O", 0.7113, 0.314, 0.6435], ["O", 0.348, 0.1045, 0.5796], ["Al", 0.4409, 0.5322, 0.7607], ["O", 0.3812, 0.8866, 0.4723], ["Al", 0.0153, 0.5113, 0.6235], ["Al", 0.3962, 0.2948, 0.7026], ["Al", 0.1412, 0.6042, 0.9249], ["O", 0.9519, 0.6608, 0.7268], ["O", 0.3263, 0.9259, 0.7067], ["O", 0.8759, 0.839, 0.6553], ["Al", 0.1687, 0.8581, 0.5784], ["O", 0.5824, 0.9616, 0.8721], ["Al", 0.9789, 0.066, 0.5518], ["Al", 0.0898, 0.1932, 0.6881], ["O", 0.9562, 0.8538, 0.7866], ["O", 0.2324, 0.6438, 0.8748], ["O", 0.1453, 0.1072, 0.4745], ["O", 0.1627, 0.7714, 0.9372], ["O", 0.0701, 0.2309, 0.9629], ["Al", 0.1908, 0.9463, 0.6793], ["O", 0.9208, 0.23, 0.8106], ["O", 0.0732, 0.5517, 0.4894], ["O", 0.3794, 0.8715, 0.9797], ["Al", 0.2093, 0.1538, 0.5481], ["O", 0.9918, 0.5629, 0.9061], ["Al", 0.3571, 0.6992, 0.5549], ["Al", 0.4415, 0.9801, 0.5653], ["Al", 0.4065, 0.208, 0.8648], ["Al", 0.9075, 0.2724, 0.7522], ["O", 0.4308, 0.2508, 0.647], ["Al", 0.863, 0.8673, 0.5339], ["O", 0.7588, 0.5695, 0.9496], ["O", 0.2996, 0.0935, 0.8548], ["O", 0.0226, 0.2124, 0.5418], ["O", 0.6934, 0.2894, 0.8045], ["O", 0.3493, 0.4469, 0.7212], ["O", 0.5589, 0.724, 0.9625], ["O", 0.0843, 0.4029, 0.8477], ["O", 0.1726, 0.8433, 0.6365], ["Al", 0.0275, 0.8529, 0.9232], ["Al", 0.244, 0.3957, 0.8335], ["O", 0.8163, 0.4397, 0.852], ["Al", 0.0536, 0.3286, 0.5772], ["O", 0.7414, 0.0387, 0.6605], ["O", 0.8842, 0.3909, 0.4743], ["O", 0.8847, 0.3768, 0.9835], ["O", 0.212, 0.7188, 0.7083], ["O", 0.5849, 0.0874, 0.7422], ["Al", 0.6176, 0.7385, 0.7554], ["Al", 0.4901, 0.9102, 0.8284], ["O", 0.6222, 0.615, 0.4699], ["Al", 0.7244, 0.4744, 0.7992], ["O", 0.7201, 0.7194, 0.8919], ["O", 0.8376, 0.009, 0.5704], ["O", 0.3873, 0.6918, 0.6615], ["O", 0.203, 0.2639, 0.8038], ["Al", 0.7215, 0.0918, 0.7165], ["Al", 0.7029, 0.0321, 0.6052], ["Al", 0.704, 0.854, 0.8584], ["O", 0.36, 0.1588, 0.7323], ["O", 0.5492, 0.4637, 0.6461], ["O", 0.5279, 0.1923, 0.8974], ["O", 0.9569, 0.6358, 0.8159], ["Al", 0.6259, 0.7662, 0.5921], ["O", 0.9708, 0.3547, 0.6994], ["O", 0.7291, 0.0033, 0.941], ["Al", 0.2512, 0.7962, 0.8911], ["Al", 0.2927, 0.6637, 0.8175], ["Al", 0.7976, 0.692, 0.679], ["O", 0.6107, 0.8204, 0.8102], ["O", 0.3164, 0.5225, 0.5436], ["O", 0.4367, 0.2344, 0.8082]]}, "structure_after_r2scan": {"lattice_angstrom": [[11.106, 0.0, 0.0], [0.0, 11.106, 0.0], [0.0, 0.0, 30.635]], "sites_fractional": [["Si", 0.0283, 0.0153, 0.4541], ["Ge", 0.234, 0.2277, 0.4513], ["Si", 0.9848, 0.4774, 0.4541], ["Ge", 0.2745, 0.764, 0.4524], ["Si", 0.4779, 0.9828, 0.4599], ["Ge", 0.7719, 0.2789, 0.4516], ["Si", 0.5304, 0.5098, 0.4472], ["Ge", 0.7232, 0.7246, 0.4466], ["Si", 0.1169, 0.3705, 0.4083], ["Ge", 0.3885, 0.1257, 0.4101], ["Si", 0.1233, 0.8703, 0.4099], ["Ge", 0.3852, 0.6231, 0.4072], ["Si", 0.6349, 0.3786, 0.4028], ["Ge", 0.8856, 0.1263, 0.4109], ["Si", 0.6137, 0.8773, 0.4099], ["Ge", 0.8821, 0.6197, 0.4084], ["Si", 0.002, 0.2471, 0.3617], ["Ge", 0.2497, 0.0004, 0.3643], ["Si", 0.0026, 0.7486, 0.3633], ["Ge", 0.2467, 0.4992, 0.3641], ["Si", 0.5067, 0.2511, 0.3625], ["Ge", 0.7477, 0.0012, 0.3654], ["Si", 0.5011, 0.753, 0.3616], ["Ge", 0.7545, 0.5049, 0.3596], ["Si", 0.1223, 0.125, 0.3172], ["Ge", 0.3778, 0.375, 0.3172], ["Si", 0.1223, 0.625, 0.3172], ["Ge", 0.3778, 0.875, 0.3172], ["Si", 0.6223, 0.125, 0.3172], ["Ge", 0.8778, 0.375, 0.3172], ["Si", 0.6223, 0.625, 0.3172], ["Ge", 0.8778, 0.875, 0.3172], ["Si", 0.0027, 0.0, 0.2719], ["Ge", 0.2472, 0.25, 0.2719], ["Si", 0.0027, 0.5, 0.2719], ["Ge", 0.2472, 0.75, 0.2719], ["Si", 0.5027, 0.0, 0.2719], ["Ge", 0.7472, 0.25, 0.2719], ["Si", 0.5027, 0.5, 0.2719], ["Ge", 0.7472, 0.75, 0.2719], ["Si", 0.1223, 0.375, 0.2266], ["Ge", 0.3778, 0.125, 0.2266], ["Si", 0.1223, 0.875, 0.2266], ["Ge", 0.3778, 0.625, 0.2266], ["Si", 0.6223, 0.375, 0.2266], ["Ge", 0.8778, 0.125, 0.2266], ["Si", 0.6223, 0.875, 0.2266], ["Ge", 0.8778, 0.625, 0.2266], ["Si", 0.0027, 0.25, 0.1813], ["Ge", 0.2472, 0.0, 0.1813], ["Si", 0.0027, 0.75, 0.1813], ["Ge", 0.2472, 0.5, 0.1813], ["Si", 0.5027, 0.25, 0.1813], ["Ge", 0.7472, 0.0, 0.1813], ["Si", 0.5027, 0.75, 0.1813], ["Ge", 0.7472, 0.5, 0.1813], ["Si", 0.1223, 0.125, 0.136], ["Ge", 0.3778, 0.375, 0.136], ["Si", 0.1223, 0.625, 0.136], ["Ge", 0.3778, 0.875, 0.136], ["Si", 0.6223, 0.125, 0.136], ["Ge", 0.8778, 0.375, 0.136], ["Si", 0.6223, 0.625, 0.136], ["Ge", 0.8778, 0.875, 0.136], ["Si", 0.9994, 0.0003, 0.0876], ["Ge", 0.2466, 0.2465, 0.0907], ["Si", 0.0026, 0.5002, 0.0933], ["Ge", 0.2451, 0.7502, 0.0901], ["Si", 0.4979, 0.0051, 0.0912], ["Ge", 0.7473, 0.2503, 0.0894], ["Si", 0.5014, 0.5046, 0.0898], ["Ge", 0.7405, 0.7561, 0.0902], ["Si", 0.1152, 0.3693, 0.0483], ["Ge", 0.3753, 0.1265, 0.0436], ["Si", 0.1188, 0.8695, 0.0421], ["Ge", 0.3805, 0.6323, 0.0435], ["Si", 0.6205, 0.3797, 0.0448], ["Ge", 0.8743, 0.1264, 0.0406], ["Si", 0.6136, 0.8842, 0.0445], ["Ge", 0.8723, 0.6211, 0.0506], ["Si", 0.9805, 0.2763, 1.0], ["Ge", 0.2673, 0.978, 0.9976], ["Si", 0.0096, 0.7141, 0.005], ["Ge", 0.2302, 0.5081, 0.0058], ["Si", 0.5055, 0.2509, 0.0014], ["Ge", 0.7095, 0.0325, 0.9963], ["Si", 0.4801, 0.78, 0.9988], ["Ge", 0.7748, 0.4825, 0.0007], ["O", 0.9551, 0.1255, 0.6545], ["Al", 0.6384, 0.0755, 0.9004], ["O", 0.6222, 0.148, 0.5854], ["O", 0.5564, 0.4502, 0.7893], ["O", 0.6923, 0.2189, 0.4959], ["O", 0.209, 0.287, 0.679], ["Al", 0.5545, 0.2887, 0.7781], ["O", 0.2085, 0.6726, 0.5827], ["Al", 0.6603, 0.3969, 0.6853], ["O", 0.5096, 0.829, 0.7282], ["O", 0.5811, 0.914, 0.5884], ["Al", 0.6156, 0.6185, 0.9239], ["Al", 0.8551, 0.7079, 0.7684], ["Al", 0.8623, 0.6606, 0.9156], ["O", 0.326, 0.3341, 0.8795], ["Al", 0.8889, 0.0463, 0.8849], ["Al", 0.9261, 0.4833, 0.7221], ["Al", 0.1027, 0.6519, 0.7433], ["Al", 0.863, 0.2624, 0.6579], ["Al", 0.2892, 0.1805, 0.6279], ["O", 0.499, 0.3117, 0.5575], ["O", 0.7268, 0.6205, 0.7872], ["Al", 0.9069, 0.7511, 0.6048], ["O", 0.5516, 0.3149, 0.7202], ["O", 0.2453, 0.7041, 0.5053], ["O", 0.7764, 0.7658, 0.5717], ["O", 0.8497, 0.0017, 0.7318], ["Al", 0.024, 0.7638, 0.8284], ["O", 0.1541, 0.7144, 0.7943], ["Al", 0.3096, 0.1352, 0.7863], ["Al", 0.9607, 0.4943, 0.8494], ["O", 0.7782, 0.5094, 0.6924], ["Al", 0.3922, 0.4209, 0.9232], ["Al", 0.7967, 0.2668, 0.8425], ["O", 0.9496, 0.3478, 0.6162], ["O", 0.4263, 0.3288, 0.968], ["O", 0.316, 0.4924, 0.8057], ["Al", 0.3679, 0.7555, 0.7152], ["O", 0.544, 0.5942, 0.7201], ["O", 0.3529, 0.8198, 0.848], ["O", 0.785, 0.8121, 0.4875], ["O", 0.0024, 0.8044, 0.5627], ["O", 0.8574, 0.4124, 0.7666], ["O", 0.1962, 0.0784, 0.6568], ["O", 0.8174, 0.9407, 0.854], ["O", 0.0344, 0.1341, 0.8744], ["Al", 0.2229, 0.6754, 0.6456], ["O", 0.1945, 0.255, 0.5899], ["Al", 0.5608, 0.2952, 0.6144], ["O", 0.1456, 0.0088, 0.7877], ["O", 0.1342, 0.8697, 0.8627], ["Al", 0.5807, 0.1867, 0.5321], ["O", 0.2549, 0.4941, 0.9462], ["O", 0.7766, 0.1618, 0.8843], ["O", 0.1297, 0.0037, 0.5613], ["O", 0.0993, 0.4916, 0.7396], ["Al", 0.8993, 0.9707, 0.6763], ["O", 0.3889, 0.976, 0.7893], ["O", 0.9786, 0.988, 0.9298], ["O", 0.7509, 0.7571, 0.7255], ["O", 0.5046, 0.043, 0.5108], ["O", 0.9602, 0.972, 0.4991], ["O", 0.7824, 0.2254, 0.713], ["Al", 0.1642, 0.5696, 0.5344], ["O", 0.0478, 0.9361, 0.7027], ["O", 0.3328, 0.8535, 0.5627], ["O", 0.9119, 0.6113, 0.63], ["O", 0.6514, 0.688, 0.6429], ["Al", 0.0038, 0.9861, 0.7561], ["O", 0.1472, 0.5271, 0.6525], ["Al", 0.4478, 0.9847, 0.7323], ["Al", 0.3859, 0.3819, 0.5255], ["O", 0.9486, 0.7614, 0.8805], ["Al", 0.5252, 0.6005, 0.6616], ["Al", 0.0934, 0.1028, 0.9277], ["O", 0.5061, 0.5181, 0.9093], ["O", 0.2199, 0.0259, 0.9453], ["O", 0.0726, 0.4727, 0.5676], ["O", 0.0965, 0.6003, 0.9873], ["O", 0.029, 0.1553, 0.7395], ["O", 0.6068, 0.1563, 0.9842], ["Al", 0.1943, 0.4353, 0.6987], ["Al", 0.2389, 0.9504, 0.8277], ["O", 0.281, 0.2561, 0.5085], ["O", 0.5065, 0.678, 0.566], ["O", 0.4618, 0.4148, 0.4778], ["O", 0.3801, 0.6732, 0.7688], ["Al", 0.0631, 0.2241, 0.8279], ["O", 0.9351, 0.7536, 0.9605], ["O", 0.7101, 0.3002, 0.641], ["O", 0.348, 0.0931, 0.5788], ["Al", 0.4361, 0.5195, 0.7588], ["O", 0.3766, 0.8824, 0.4705], ["Al", 0.0134, 0.4966, 0.6209], ["Al", 0.3977, 0.2801, 0.7017], ["Al", 0.1376, 0.5921, 0.924], ["O", 0.9478, 0.6462, 0.7246], ["O", 0.3228, 0.911, 0.7043], ["O", 0.8746, 0.824, 0.6533], ["Al", 0.168, 0.8464, 0.5761], ["O", 0.5781, 0.9482, 0.8697], ["Al", 0.98, 0.0544, 0.5495], ["Al", 0.0881, 0.1764, 0.6859], ["O", 0.9509, 0.8386, 0.7843], ["O", 0.2291, 0.6284, 0.8726], ["O", 0.1446, 0.0985, 0.4704], ["O", 0.1615, 0.7586, 0.935], ["O", 0.058, 0.2232, 0.9605], ["Al", 0.1872, 0.9311, 0.6771], ["O", 0.9165, 0.2147, 0.8079], ["O", 0.0703, 0.5449, 0.4881], ["O", 0.3772, 0.8692, 0.9789], ["Al", 0.2115, 0.1421, 0.5476], ["O", 0.9888, 0.5507, 0.9047], ["Al", 0.3562, 0.6878, 0.5528], ["Al", 0.4403, 0.9684, 0.5643], ["Al", 0.4038, 0.1956, 0.8648], ["Al", 0.904, 0.2585, 0.7495], ["O", 0.4301, 0.238, 0.6459], ["Al", 0.8613, 0.8574, 0.5324], ["O", 0.7547, 0.5632, 0.9492], ["O", 0.2977, 0.0819, 0.8522], ["O", 0.0246, 0.2002, 0.5388], ["O", 0.6905, 0.2794, 0.8031], ["O", 0.3464, 0.431, 0.7193], ["O", 0.5521, 0.7196, 0.96], ["O", 0.0795, 0.3866, 0.845], ["O", 0.169, 0.8295, 0.6341], ["Al", 0.0277, 0.8419, 0.9197], ["Al", 0.2396, 0.3807, 0.8326], ["O", 0.8144, 0.4265, 0.8502], ["Al", 0.053, 0.3158, 0.5745], ["O", 0.7416, 0.025, 0.6575], ["O", 0.8799, 0.3878, 0.4732], ["O", 0.8806, 0.3721, 0.9826], ["O", 0.2066, 0.7063, 0.7056], ["O", 0.5813, 0.0659, 0.7369], ["Al", 0.6144, 0.7243, 0.7535], ["Al", 0.4851, 0.8968, 0.8263], ["O", 0.6224, 0.6089, 0.4686], ["Al", 0.7234, 0.4629, 0.7981], ["O", 0.7165, 0.7083, 0.8901], ["O", 0.8372, 0.9982, 0.5679], ["O", 0.3839, 0.6756, 0.6595], ["O", 0.2027, 0.2495, 0.8019], ["Al", 0.7188, 0.0768, 0.7135], ["Al", 0.7023, 0.0196, 0.6024], ["Al", 0.6992, 0.8409, 0.856], ["O", 0.3573, 0.1463, 0.7311], ["O", 0.5479, 0.4492, 0.6451], ["O", 0.5238, 0.1768, 0.8975], ["O", 0.9532, 0.6201, 0.8142], ["Al", 0.6246, 0.7531, 0.59], ["O", 0.9668, 0.3422, 0.6967], ["O", 0.7201, 0.9933, 0.9409], ["Al", 0.2496, 0.7803, 0.8888], ["Al", 0.2855, 0.646, 0.8151], ["Al", 0.7947, 0.6785, 0.6767], ["O", 0.605, 0.8058, 0.8083], ["O", 0.3149, 0.5128, 0.5408], ["O", 0.4372, 0.2233, 0.8082]]}, "definitions": "The barrier for holes is the channel's valence edge less the insulator's, and that for electrons is the insulator's conduction edge less the channel's. By our own rule, the glass's valence edge passes over one filled level for every 20 anions, which in oxides usually puts it 0.2 to 0.7 eV under the highest, and with nitrogen can put it further. Its conduction edge passes over up to as many empty levels that are spread over fewer than ten atoms.", "run_times": ["r²SCAN and HSE06 on the channel's crystal in our DFT code (8 atoms): 40 s on 16 vCPUs (AMD EPYC).", "melt, quench and vibrations of the glass with PET-MAD, 6 runs (125 atoms): 1,840 to 2,189 s each on 4 vCPUs (Intel Xeon).", "r²SCAN relaxation of the glass in our DFT code, 6 runs (125 atoms): 111 to 282 s each on 16 vCPUs (AMD EPYC, Intel Xeon).", "levels of the glass in our DFT code, once with HSE06 and twice with dielectric-dependent PBE0, 6 runs (125 atoms): 141 to 354 s each on 16 vCPUs (AMD EPYC, Intel Xeon).", "melt and quench of the insulator on the channel with PET-MAD, 10 runs (249 atoms): 605 to 2,844 s each on 16 vCPUs (AMD EPYC, Intel Xeon).", "r²SCAN relaxation of the stack in our DFT code, 10 runs (249 atoms): 119 to 431 s each on 16 vCPUs (AMD EPYC, Intel Xeon)."]}